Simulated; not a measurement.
{"formula": "K2InNpO6", "space_group": "Fm-3m", "property": "Mössbauer parameters", "of": {"nucleus": "237Np"}, "method": {"name": "r²SCAN", "program": "dft", "known_error": "In our tests its isomer shifts missed 6 measured ones by 6 mm/s on average, of a range of 92."}, "notes": ["The parameters are for atoms at rest. They are calculated with harder PAW data than usual. Velocities are for the γ ray of 59.54 keV.", "The isomer shift is against NpAl₂, from the density at the nucleus by a straight line that is fitted to the measured shifts of 6 sites. So few sites, of which only one is in a metal, make the known error itself unsure. The one of Np(VI) was missed by 16 mm/s when it was left out of the fit.", "The values leave out spin–orbit coupling.", "The remaining notes are on the crystal's structure and ground state.", "Where empty 5f levels set the gap, that in r²SCAN can be far narrower than a hybrid functional's, and we haven't tested it against measurement.", "With spin–orbit coupling a gap in r²SCAN is usually too narrow, so it needn't be nearer the real one than the gap without."], "structure": {"cell": {"a": 8.348}, "sites": [["K", "8c", 0.25, 0.25, 0.25], ["In", "4a", 0, 0, 0], ["Np", "4b", 0.5, 0.5, 0.5], ["O", "24e", 0.2589, 0, 0]], "relaxed_in": "r²SCAN", "starting_structure": "a calculated one from the Alexandria database"}, "values": {"sites": {"Np": {"isomer_shift_mm_per_s": -81, "quadrupole_coupling_mm_per_s": 0}}}, "ground_state": {"method": "r²SCAN", "program": "dft", "energy_above_hull_meV_per_atom": 36, "magnetic_order": "none"}, "run_times": {"this_property": ["r²SCAN single point with electric field gradients (10 atoms, 7×7×7 k-mesh, 800 eV cutoff): 18 s on 4 vCPUs (Intel Xeon)."]}}